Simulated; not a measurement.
{"formula": "Cu2CdSnTe2S2", "space_group": "Fmm2", "property": "electronic permittivity and Born charges", "method": {"name": "HSE06 perturbation theory, with the ions held, on the structure from r²SCAN+rVV10", "program": "dft", "known_error": "In our tests of HSE06 on 19 crystals without moments, the electronic permittivity was typically 2% from the measured one, and at worst 35% too low."}, "notes": ["HSE06, or a U, can also open a gap in a crystal that is really a metal, and an insulator's response then doesn't apply to it.", "The structure's stability wasn't tested in HSE06.", "The remaining notes are on the crystal's structure and ground state.", "The ground state's two gaps alone don't show whether spin–orbit coupling has inverted the bands.", "r²SCAN+rVV10 puts Cu's and Ag's filled d levels too high, so such a compound's gap is typically 0.6 to 1.1 eV too narrow, and can close."], "caution": "Some of these results are doubtful; see the notes after them.", "values": {"electronic_permittivity": null, "refractive_index": null, "principal_refractive_indices": null, "birefringence": null, "reflectance_below_the_gap": null, "electronic_polarisability_Å3_per_formula_unit": null, "electronic_permittivity_tensor": null, "born_charges_e": null}, "structure": {"cell": {"a": 8.31, "b": 8.333, "c": 11.581}, "sites": [["Cu", "8b", 0.25, 0.25, 0], ["Cd", "4a", 0, 0, 0.2059], ["Sn", "4a", 0, 0, 0.7189], ["Te", "8c", 0, 0.247, 0.3694], ["S", "8d", 0.2372, 0, 0.5879]], "relaxed_in": "r²SCAN+rVV10", "starting_structure": "a calculated one from the Open Quantum Materials Database"}, "ground_state": {"method": "r²SCAN+rVV10", "program": "dft", "energy_above_hull_meV_per_atom": 58, "magnetic_order": "none"}, "notes_on_the_results": {"notes": ["The numbers that follow are only as calculated, and are too unsure to count as results. The response to a field didn't converge with the k-points of our usual mesh, and no finer one was run.", "Electronic permittivity ε∞, with the ions held: 7.50 along a, 8.57 along b and 8.57 along c, with a mean of 8.21. Well below the gap and above the vibrations, the mean gives a refractive index of 2.866, and the birefringence is 0.189.", "Born charges in e, as means over directions: Cu +0.94, Cd +2.37 (principal values +2.09, +2.36 and +2.64), Sn +2.94, Te −1.37 (principal values −1.89, −1.45 and −0.77), S −2.22 (principal values −2.95, −1.95 and −1.77).", "The crystal has no gap in r²SCAN+rVV10, and a separate run found one of 0.56 eV in HSE06. Band gap in HSE06, with spin–orbit coupling: 0.49 eV, against 0.56 eV without it.", "Where the gap without exact exchange is narrow or closed, as it is here, HSE06's electronic permittivity can be far off."]}, "run_times": {"this_property": ["HSE06 single point (8 atoms, 45 k-points): 22 s on 16 vCPUs (AMD EPYC).", "HSE06 DFPT permittivity and Born charges with their ground state (8 atoms, 45 k-points): 18 min on 16 vCPUs (AMD EPYC).", "Together these used 4.8 vCPU-hours."]}}